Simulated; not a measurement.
{"step": "SiBrCl3* → SiBrCl2* + Cl*", "face": "C54-TiSi₂(111)", "about": "Part of a network of reactions for the thermal atomic layer deposition of TiSi2 on itself. The slab was cut from the crystal at rev-vdW-DF2's lattice (a = 4.805, b = 8.267, c = 8.541 Å), and is 6.9 Å thick, with its lowest 42% of atoms held and Si outermost. In rev-vdW-DF2 it had the lowest surface energy of 26 endings of 9 low-index faces that aren't polar, each in its smallest cell, at chemical potentials midway between those of the film's equilibria with its two neighbouring solids. In rev-vdW-DF2's tests of this slab with Cl, CO and an adatom, a finer k-mesh than the energies' moved an energy of adsorption by up to 0.01 eV (1.1%), a wider cell (where the site was the same) by 0.006 eV (0.5%), and more held layers by 0.04 eV (3.5%), where the percentages are of those energies' mean size. The film is taken to be this form of the crystal, though it may grow in another, or be amorphous.", "method": "Plane-wave PAW DFT in our DFT code. rev-vdW-DF2 made the structures and vibrations, from starts that learned potentials proposed, and r²SCAN+rVV10, optB88-vdW and RPBE are single points on those structures. optB88-vdW is close kin to rev-vdW-DF2, so their agreement shows little, and RPBE has no dispersion, so it binds large fragments too weakly. A star marks what is adsorbed. Each fragment is alone in its cell on a clean face, where a film that grows is crowded and rough. Energies are electronic, with no zero-point energy unless they say so. The slab is Ti24Si48, with its lowest 30 atoms held, in a cell of 1.36 nm² by 25 Å, with a dipole correction. Its k-mesh is 2×2 shifted for structures and 3×3 for energies, which are extrapolated from a Gaussian smearing of 0.2 eV. Each energy had a search for lower electronic states. rev-vdW-DF2's also tested for a magnet, and the other methods have spin only where it found one. Wavenumbers are with the slab held still, so by the reduced mass the stretch of a bond to one of its atoms is too low, by up to about half where that atom is much the lighter. Reactants and products are each at their lowest found, and apart, from runs that aren't among those timed here. For a metal complex that any cycle doses, a whole silane, H2, O2, O3 and N2O, that is only among the forms in which it lands from the gas. Free molecules and solids were relaxed in rev-vdW-DF2 too, in cells and meshes of their own, and each method has one cutoff for them and the slab. Atoms count as bonded within 1.22 times the sum of their covalent radii plus 0.1 Å, and hollows of different stacking aren't told apart.", "search": "The learned potential PET-MAD began 18 scans and 40 guesses with the bonds half made, and refined the lowest, which it also tried at 24 other places. Another learned potential climbed from 32 copies of the lowest tops. DFT tried 2 of the lowest paths, and a lower one may exist. Moves between sites and conformers are taken to be faster than the step. One calculator jumped between all these structures, which is the likely cause of any warning on its trajectory's energy.", "known_errors": ["Against 15 barriers of small molecules on Ru, Rh, Ir and NiAl, derived from measurements (three are those of functionals that match molecular beams, one of them RPBE), the mean absolute error was 0.41 eV (46% of the mean size) in rev-vdW-DF2, 0.50 (55%) in r²SCAN+rVV10, 0.35 (39%) in optB88-vdW and 0.16 (18%) in RPBE. On average rev-vdW-DF2 put the 7 from the gas 0.56 eV (77%) too low, the 5 splittings on the surface 0.29 eV (31%) too low and the 3 recombinations 0.28 eV (22%) too high. In rev-vdW-DF2, 29 differences between them of over 0.2 eV (0.87 on average) were 58% off, and 86% had the right sign. So rev-vdW-DF2 missed our pass mark (0.2 eV and 25%, with differences under 50% off and 85% right in sign). RPBE met it. Trends between faces are barely tested. No measured case had a halogen, a precursor or a large ligand, or was on Mo or a silicide.", "A random 162 steps were searched again on PET-MAD alone, about three times as hard and from another seed. In rev-vdW-DF2 its top was over 0.1 eV lower (about 14% of a typical barrier) in 24, and that much higher in 11. Only 10 of the lower ones were converged saddles that lead to the products, and those were at most 0.5 eV lower.", "As a test of the program alone, VASP made r²SCAN+rVV10 single points on the same structures for 1099 steps of smaller fragments without spin. Its barriers differed from our DFT code's by a mean 0.004 eV (0.6% of their mean size), and by at most 0.03."], "outcome": "The top is a saddle that was converged on DFT's forces, with a negative curvature along its mode. DFT relaxations from its two sides gave the structures before and after it. Those could stop at 0.05 eV/Å, so either may be a shelf and no true minimum.", "top_above_the_reactants_eV": {"rev-vdW-DF2": 0.58, "r²SCAN+rVV10": 0.7, "optB88-vdW": 0.63, "RPBE": 0.88, "range": "0.30 eV, 43% of their mean size (0.12 eV without RPBE)"}, "top_above_the_free_molecule_eV": {"rev-vdW-DF2": 0.16, "r²SCAN+rVV10": 0.28, "optB88-vdW": 0.1, "RPBE": 1.11, "range": "1.01 eV, 245% of their mean size (0.18 eV without RPBE)", "signs": "agree"}, "reaction_energy_eV": {"rev-vdW-DF2": -0.8, "r²SCAN+rVV10": -0.66, "optB88-vdW": -0.7, "RPBE": -0.32, "range": "0.48 eV, 77% of their mean size (0.14 eV without RPBE)", "signs": "agree"}, "rates": {"about": "By transition-state theory, at kT/h over the highest in free energy of the top and the two sides, with no tunnelling, diffusion or count of equivalent paths. Where two fragments meet, a constant is per site, and is to be multiplied by both coverages. The adsorbate's atoms vibrate harmonically on a rigid slab, with imaginary modes and those under 50 cm⁻¹ raised to that, which understates the entropy of what is loosely bound.", "°C": [200, 300, 400], "forward": {"rev-vdW-DF2_zero_point_change_to_the_top_eV": -0.03, "rev-vdW-DF2_prefactor_over_the_top_at_300_°C_per_s": "2.5e+12", "log10_rate_constant_per_s": {"rev-vdW-DF2": [6.5, 7.6, 8.3], "r²SCAN+rVV10": [5.2, 6.5, 7.4], "optB88-vdW": [6.0, 7.1, 7.9], "RPBE": [3.3, 4.9, 6.1], "range": [3.2, 2.7, 2.2], "range_without_RPBE": [1.3, 1.1, 0.9]}}, "backward": {"rev-vdW-DF2_zero_point_change_to_the_top_eV": 0.0, "rev-vdW-DF2_prefactor_over_the_top_at_300_°C_per_s": "2.7e+12", "log10_rate_constant_per_s": {"rev-vdW-DF2": [-2.3, 0.3, 2.1], "r²SCAN+rVV10": [-2.1, 0.5, 2.2], "optB88-vdW": [-1.8, 0.7, 2.4], "RPBE": [-0.3, 1.9, 3.5], "range": [2.0, 1.6, 1.4], "range_without_RPBE": [0.5, 0.4, 0.3]}}, "from_the_gas": {"about": "Of an ideal gas that is trapped at every collision, and then either leaves or takes this step, on 15 sites a nm².", "collisions_per_site_and_s_at_10_Pa": [5500.0, 5000.0, 4600.0], "log10_chance_per_collision": {"rev-vdW-DF2": [-6.2, -5.7, -5.4], "r²SCAN+rVV10": [-7.5, -6.8, -6.3], "optB88-vdW": [-5.6, -5.2, -4.9], "RPBE": [-16.3, -14.1, -12.5], "range": [10.7, 8.9, 7.6], "range_without_RPBE": [1.9, 1.6, 1.4]}}}, "in_rev-vdW-DF2": {"apart": {"SiBrCl3*": "no bond to the slab", "Cl*": "Cl to 1 Si and 1 Ti", "SiBrCl2*": "Si to 1 Si and 1 Ti"}, "along_the_path": {"before": {"eV_against_the_top_on_the_structures_mesh": -0.56, "parting_Si2–Cl3_Å": 2.04, "bonded": "no bond to the slab"}, "top": {"eV_against_the_top_on_the_structures_mesh": 0.0, "parting_Si2–Cl3_Å": 2.19, "bonded": "Si to 1 Si; Cl to 1 Ti"}, "after": {"eV_against_the_top_on_the_structures_mesh": -0.88, "parting_Si2–Cl3_Å": 3.78, "bonded": "Si to 1 Si; Cl to 1 Si and 1 Ti"}}, "at_the_top": {"bonds_to_the_slab_Å": {"Si2–Si(s)": [2.76], "Cl3–Ti(s)": [2.72]}, "own_bonds_Å": {"Cl1–Si2": 2.09, "Si2–Cl3": 2.19, "Si2–Cl4": 2.09, "Si2–Br5": 2.26}, "bader_charge_e": -0.36, "bader_charges_e": {"Cl1": -0.71, "Si2": 2.38, "Cl3": -0.71, "Cl4": -0.71, "Br5": -0.6}, "work_function_eV": {"clean": 4.68, "with_it": 5.18}, "d_band_centre_of_the_bonded_atoms_when_clean_eV": 1.13, "largest_move_of_a_slab_atom_Å": 0.14, "wavenumbers_cm-1": "77i 15 25 43 53 66 91 111 159 176 215 257 412 465 497", "structure_Å": "Cl1 0.00 0.00 2.76; Si2 -0.24 2.08 2.73; Cl3 1.30 3.33 1.81; Cl4 0.39 2.50 4.68; Br5 -2.35 2.90 2.84; Si(s) -0.75 1.64 0.06; Ti(s) 0.92 3.42 -0.89"}}, "notes": ["SiBrCl3* is taken as it lands from the gas, with no full bond from its Si to the slab. A form with one may be much lower, and may be the one in which it lands on another face.", "In RPBE the reactant lies above the free molecule at this structure, so that method's rates here mean little."], "run_times": ["a search for a fragment's poses with the learned potential PET-MAD (77 atoms): 352 s on 16 vCPUs (AMD EPYC).", "a search for a step's saddles with the learned potential PET-MAD (77 atoms): 1,397 s on 16 vCPUs (AMD EPYC).", "rev-vdW-DF2 search for a saddle and its ends in our DFT code, with the learned potential PET-MAD choosing the steps, 2 runs (77 atoms): 522 to 3,659 s each on 16 vCPUs (AMD EPYC).", "rev-vdW-DF2 relaxation of a slab in our DFT code (72 atoms): 25 s on 16 vCPUs (AMD EPYC).", "rev-vdW-DF2 single point on a slab in our DFT code, with a search for lower electronic states, 3 runs (72 to 77 atoms): 14 to 294 s each on 16 vCPUs (AMD EPYC).", "r²SCAN+rVV10 single point on a slab in our DFT code, with a search for lower electronic states, 2 runs (72 to 77 atoms): 85 to 157 s each on 16 vCPUs (AMD EPYC).", "optB88-vdW single point on a slab in our DFT code, with a search for lower electronic states, 2 runs (72 to 77 atoms): 27 to 60 s each on 16 vCPUs (AMD EPYC).", "RPBE single point on a slab in our DFT code, with a search for lower electronic states, 2 runs (72 to 77 atoms): 19 to 47 s each on 16 vCPUs (AMD EPYC).", "searches for saddles and their ends with a learned potential, and not DFT (77 atoms): 19 s on one shared H100.", "rev-vdW-DF2 force constants of an adsorbate by finite differences in our DFT code (77 atoms): 308 s on 16 vCPUs (AMD EPYC)."]}